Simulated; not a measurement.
{"formula": "SrCaRh", "space_group": "Pmma", "property": "plasma frequency and Fermi velocity", "method": {"name": "r²SCAN", "program": "The DFT code and BoltzTraP2 26.3.1", "known_error": "In our tests on 28 metals, its plasma frequencies missed the measured ones by 13% in the median and were mostly too high, most of all in the magnets Fe and FeSn, at 1.7 and 2.6 times the measured."}, "notes": ["BoltzTraP2 interpolated the bands from 204 irreducible k-points. The sums over the Fermi surface are at 300 K, without spin–orbit coupling. The plasma frequency is Drude's, unscreened. All electrons are taken to have one mean free path λ, which isn't calculated. Correlations that make electrons heavier are left out."], "structure": {"cell": {"a": 14.14, "b": 4.438, "c": 8.197}, "sites": [["Sr", "2e", 0.25, 0, 0.1378], ["Sr", "4i", 0.0438, 0, 0.7986], ["Ca", "2f", 0.25, 0.5, 0.799], ["Ca", "4j", 0.1302, 0.5, 0.4196], ["Rh", "2e", 0.25, 0, 0.5532], ["Rh", "4j", 0.0904, 0.5, 0.0527]], "relaxed_in": "r²SCAN", "starting_structure": "a calculated one from the Alexandria database"}, "values": {"plasma_frequency_eV": 2.23, "rms_fermi_velocity_1e5_m_per_s": 3.32, "resistivity_times_mean_free_path_1e-16_ohm_m2": 34.9, "lowest_plasma_frequency_eV": 1.53, "highest_plasma_frequency_eV": 2.51, "resistivity_times_mean_free_path_along_best_axis_1e-16_ohm_m2": 27.2, "resistivity_times_mean_free_path_along_worst_axis_1e-16_ohm_m2": 65.7}, "ground_state": {"method": "r²SCAN", "program": "dft", "energy_above_hull_meV_per_atom": 48, "magnetic_order": "none"}, "notes_on_the_results": {"notes": ["The plasma frequency is 2.51 eV along b, 2.49 along a and 1.53 along c, with a root mean square of 2.23. On their own k-mesh, these sums have 0.49 states per eV and atom at the Fermi level.", "The resistivity times λ is 27.2 × 10⁻¹⁶ Ω m² along b, 29.4 along a and 65.7 along c, with a harmonic mean of 34.9."]}, "run_times": {"this_property": ["r²SCAN single point with band energies, 5 runs (18 atoms, 135 k-points): from 16 s (bands at 40 k-points) to 51 s (bands at 320 k-points) on 16 vCPUs (AMD EPYC), summing to 2.7 min.", "BoltzTraP2, band interpolation and Boltzmann transport, 3 runs (18 atoms): from 3 s (8 bands, 40 irreducible k-points) to 3 s (9 bands, 204 irreducible k-points) on 4 vCPUs (Intel Xeon), summing to 9 s.", "Together these used 44 vCPU-minutes."]}}